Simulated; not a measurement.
{"formula": "ScZr2Al2", "space_group": "P4/mbm", "property": "optical response and colour of a metal", "method": {"name": "r²SCAN", "program": "dft", "known_error": "In our tests on 21 metals, its reflectance near 633 nm missed the measured one by 4 percentage points in the median, but by 19 to 28 in copper, TiN and AuAl₂, and in an earlier test by 38 in VN."}, "notes": ["The spectrum is that of independent particles, without local fields or spin–orbit coupling. The free electrons' damping isn't calculated, but taken as 0.1 eV. The transitions between bands are smeared by 0.1 eV, and their lifetimes, which would smooth peaks and dips, are left out.", "A reflectance is a flat surface's at normal incidence, and the colour is that of its mirror reflection in daylight. They and ε are means over polarisations. The film is free-standing and has that mean ε, and the sunlight is AM1.5G. The sphere is far smaller than the wavelength, and a value for a range is a mean over photon energy.", "These are the figures of the magnetic order that is given, and can change much with that order. The plasma energy and colour can be far off if the moments are false.", "The lowest plasmon is taken as the first energy at which ε₁ rises through zero with an ε₂ under 2, or under 5 if that zero is sharp. The strongest peak of energy loss can lie far higher. Over 8 eV ε₁ often grazes zero, so the plasmon can be many eV wide, and another zero could have counted. Its energy hasn't been tested against measurement."], "caution": "The crystal's structure or ground state is in some doubt; see the notes after the results.", "values": {"unscreened_plasma_energy_of_free_electrons_eV": 3.48, "least_unscreened_plasma_energy_over_polarisations_eV": 2.33, "polarisation_of_plasmon_and_onset": "along c", "lowest_plasmon_eV": 15.5, "interband_onset_eV": null, "reflectance_percent": {"450 nm": 39, "550 nm": 42, "633 nm": 46, "650 nm": 47}, "permittivity_at_633_nm": {"ε1": 0.72, "ε2": 12}, "interband_ε2": {"0.5 eV": 44, "0.75 eV": 32, "1 eV": 27, "1.25 eV": 25, "1.5 eV": 16, "2 eV": 12, "3 eV": 11, "5 eV": 9.1}, "colour_CIELAB": {"L*": 71, "a*": 1, "b*": 4, "C*": 4}, "sunlight_absorbed_by_an_opaque_piece_percent": 48, "daylight_through_a_10_nm_film_percent": 37, "width_of_hyperbolic_range_eV": 0.0, "absorption_of_a_small_sphere_in_water_um2_per_um3": {"400 to 700 nm": 19, "700 to 1350 nm": 7.0}, "mean_interband_ε2_from_800_to_2500_nm": 28}, "structure": {"cell": {"a": 7.689, "c": 3.518}, "sites": [["Sc", "2a", 0, 0, 0], ["Zr", "4h", 0.1758, 0.6758, 0.5], ["Al", "4g", 0.3788, 0.8788, 0]], "relaxed_in": "r²SCAN", "starting_structure": "a calculated one from the Alexandria database"}, "ground_state": {"method": "r²SCAN", "program": "dft", "energy_above_hull_meV_per_atom": 61, "magnetic_order": "ferromagnetic", "kind_of_order_is_decided_in_this_method": false}, "notes_on_the_results": {"notes": ["The free electrons' plasma energy is 3.48 eV (2.3 across c and 5.0 along c). The plasmon is given for light polarised along c, where the crystal conducts best. That polarisation's ε₁ first rises through zero at 2.62 eV, but with an ε₂ of 8.2 that is too damped to count as a plasmon. The lowest zero that is sharp, or has little loss, is the plasmon at 15.50 eV.", "Up to 8 eV, the mean ε₂ of the transitions between bands has a local peak of 9.6 at 6.5 eV. For light polarised along c, the ε₂ of the transitions between bands is already over 1 at 0.3 eV, the lowest energy that is looked at, so no onset is given. A clear window, in which it stays under 1 just above the plasmon, is looked for only where the plasmon lies under 5 eV.", "At 633 nm, by axis, ε is 3.0 + 13i across c and −3.8 + 10i along c. Depending on the polarisation, it reflects 43% across c and 52% along c, a contrast of 9 points.", "The absorption of a small sphere of it in water has no strong, clear peak between 0.5 and 5 eV, but rises to 51 μm² per μm³ by 5 eV. The sphere's plasmon needs ε₁ near −3.5 and a small ε₂.", "From 4.52 eV to 5.84 eV, ε₁ is negative for one polarisation and positive for another, and that is the widest of several such stretches. But to count as hyperbolic it has to be larger in size than ε₂ in both, and no such range is 0.05 eV wide. Within that stretch it comes nearest at 5.55 eV, where ε is −1.7 + 6.1i across c and 2.0 + 7.4i along c.", "The remaining notes are on the crystal's structure and ground state.", "The magnetic order is undecided, since the lowest states are too close to rank with confidence. DFT often gives a metal weak moments that the real one lacks, so this one's may not be real."]}, "run_times": {"this_property": ["r²SCAN single point with independent-particle optics (10 atoms, 448 k-points, 112-point k-mesh for the optics, 136 bands, k·p interpolation between the k-points, spin-polarised): 80 s on 16 vCPUs (Intel Xeon)."]}}